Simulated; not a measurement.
{"material": "P4/mbm Nb₃B₂(111) on I4/mmm Pt₂Si(101)", "family": "joints between two conductors", "design": {"substrate": "Pt2Si", "film": "Nb3B2", "fit": 1}, "method": "One abrupt interface between two stoichiometric slabs in vacuum, at 0 K, with the film strained to the substrate. Indices are on the axes of each space group's standard setting. Each crystal was relaxed beforehand in r²SCAN+rVV10 in VASP. The learned potential PET-MAD ranked its faces and endings, and with D3 chose the arrangement, and but for magnetic metals and some other magnets set the film's thinning and inner displacements and each slab's far face, which DFT holds as they are. r²SCAN+rVV10 in our DFT code (PAW, 480 eV, dipole correction) relaxed up to 6 Å on each side of the interface, and the same atoms of each slab alone, for up to three pairs of endings. The values are those of the pair with the highest work of separation less the cost of its two cuts, which is the potential's less what the bare slabs gain in DFT.", "check_against_measurements": {"summary": "The works were compared with published values for 30 pairs. The 6 pairs of solid elements, whose values rest on estimated surface energies, were 0.27 J/m² off (root mean square), but the 24 of a metal on a carbide, nitride or boride, mostly measured as liquid drops and then raised by 28% (the median by which the solid metals' calculated surface energies exceed their liquids' measured surface tensions), were 1.3 J/m² too high on average, and their differences hardly beat predicting none (1.15 against 1.26 J/m²). The work functions of 41 faces, nearly all of elements, were 0.31 eV off, and 0.11 eV too low on average. Works between other compounds, and the distance, are unchecked. About a fifth of the library was added after this comparison: most of its magnets, ordered alloys and semimetals, every crystal of over 24 atoms, and those with Pr, Nd or a noble gas.", "properties": {"work of separation": {"bar": "missed, with an error in a change of 1.18 J/m², against a bar of 0.45 and 1.44 for predicting no change", "least_change_taken_as_resolved": "1.45 J/m²"}, "contact potential": {"bar": "missed, with an error in a change of 0.41 eV, against a bar of 0.30 and 0.82 for predicting no change", "least_change_taken_as_resolved": "0.45 eV"}}}, "warnings": ["Nothing tests whether the two crystals would react, or whether this interface could be grown. Other faces, endings or oxygen contents can give very different values."], "caution": "Some of these results are doubtful; see the notes after them.", "substrate": {"formula": "Pt2Si", "space_group": "I4/mmm", "lattice_lengths_A": [3.938, 3.938, 5.954], "face": "(101)", "cells_in_the_ending": 1, "outer_planes_before_relaxing": "Pt, Si at 0.8 Å, Pt at 1.6 Å", "bare_work_function_eV": 5.03}, "film": {"formula": "Nb3B2", "space_group": "P4/mbm", "lattice_lengths_A": [6.195, 6.195, 3.289], "face": "(111)", "cells_in_the_ending": 1, "outer_planes_before_relaxing": "NbB, Nb₄ at 0.9 Å, NbB at 1.8 Å, B₂ at 2.3 Å", "note": "The lattice lengths are the unstrained crystal's, and the bare levels the strained film's.", "bare_work_function_eV": 4.07}, "fit": "2 cells of Nb₃B₂(111) on 7 of Pt₂Si(101), with [01-1] along [10-1], in 98.4 Å² and 184 atoms; the film is strained by +2.9% and −0.4% in the plane and −0.3% along its normal", "values": {"work_of_separation_J_per_m2": 3.86, "shortest_distance_across_A": 2.09, "contact_potential_eV": -0.96}, "standard_errors": {}, "definitions": {"work_of_separation_J_per_m2": "The energy to part the interface into two relaxed slabs, with the film still strained.", "shortest_distance_across_A": "The shortest distance between an atom of the substrate and one of the film.", "contact_potential_eV": "The film's work function less the substrate's, on the bare faces that join."}, "search": ["the learned potential PET-MAD, with D3's dispersion, relaxed 48 placings of 3 pairs of endings, and has a work of separation of 4.14 J/m² for this one", "Pt₂Si ends, before relaxing and in one cell of its face, in Pt, Si at 0.8 Å, Pt at 1.6 Å", "Nb₃B₂ ends, before relaxing and in one cell of its face, in NbB, Nb₄ at 0.9 Å, NbB at 1.8 Å, B₂ at 2.3 Å"], "other_endings": ["in the same DFT with Nb₃B₂ ending in B, Nb₄ at 0.8 Å, NbB at 1.6 Å, B₂ at 2.1 Å, which ranks 0.25 J/m² behind: contact potential −0.89 eV and work of separation 3.73 J/m² (its joined cell's furthest atom, of Pt, moved 1.38 Å; less sure, for a rearranged joined cell)", "in the same DFT with Nb₃B₂ ending in B₂, NbB at 0.5 Å, Nb₄ at 1.3 Å, NbB at 2.2 Å, which ranks 0.51 J/m² behind: contact potential −0.19 eV and work of separation 3.36 J/m² (its joined cell's furthest atom, of Si, moved 0.87 Å)"], "bonding": "shortest distance across 2.09 Å (B–Pt, the film's atom first); contacts within 1.17 times their covalent radii and 0.7 Å of both atoms' shortest: B–Pt 3.0 per nm² at 2.09–2.49 Å, B–Si 1.0 per nm² at 2.17 Å, Nb–Si 10.2 per nm² at 2.55–3.20 Å, Nb–Pt 21.3 per nm² at 2.61–3.37 Å", "structure": {"cell_A": [[0.0, 7.139, 0.0], [-13.783, 3.569, 0.0], [0.0, 0.0, 38.4]], "symbols": "Pt Si Pt Pt Si Pt Pt Si Pt Pt Si Pt Pt Si Pt Pt Si Pt Pt Si Pt Pt Si Pt Pt Si Pt Pt Si Pt Pt Si Pt Pt Si Pt Pt Si Pt Pt Si Pt Pt Si Pt Pt Si Pt Pt Si Pt Pt Si Pt Pt Si Pt Pt Si Pt Pt Si Pt Pt Si Pt Pt Si Pt Pt Si Pt Pt Si Pt Pt Si Pt Pt Si Pt Pt Si Pt B B Nb B Nb Nb Nb Nb B Nb B B Nb B Nb Nb Nb Nb B Nb B B Nb B Nb Nb Nb Nb B Nb B B Nb B Nb Nb Nb Nb B Nb B B Nb B Nb Nb Nb Nb B Nb B B Nb B Nb Nb Nb Nb B Nb B B Nb B Nb Nb Nb Nb B Nb B B Nb B Nb Nb Nb Nb B Nb B B Nb B Nb Nb Nb Nb B Nb B B Nb B Nb Nb Nb Nb B Nb", "substrate_atoms": 84, "positions_from_the_learned_potential_A": [[-9.85, 8.72, 6.74], [-7.88, 7.52, 7.22], [-7.88, 2.79, 8.18], [-7.88, 7.56, 9.76], [-7.88, 2.77, 10.59], [-9.84, 8.69, 11.39], [-7.88, 2.64, 13.03], [-9.82, 8.57, 13.84], [-7.86, 7.34, 14.66], [-9.79, 8.54, 16.28], [-11.77, 7.3, 16.91], [-7.89, 2.45, 18.22], [-7.88, 5.16, 6.74], [-5.91, 3.95, 7.22], [-5.91, 6.36, 8.18], [-5.91, 3.99, 9.76], [-5.91, 6.34, 10.59], [-7.88, 5.12, 11.39], [-5.91, 6.21, 13.03], [-7.88, 4.99, 13.85], [-5.91, 3.81, 14.61], [-7.77, 4.89, 16.28], [-9.77, 3.67, 17.28], [-6.04, 7.31, 18.56], [-5.91, 1.59, 6.74], [-3.94, 7.52, 7.22], [-3.94, 2.79, 8.18], [-3.94, 7.56, 9.76], [-3.94, 2.77, 10.59], [-5.91, 1.55, 11.39], [-3.94, 2.64, 13.03], [-5.91, 8.59, 13.84], [-3.95, 7.38, 14.68], [-5.96, 1.59, 16.23], [-7.84, 7.28, 17.09], [-3.86, 2.71, 17.68], [-3.94, 5.16, 6.74], [-1.97, 3.95, 7.22], [-1.97, 6.36, 8.18], [-1.97, 3.99, 9.76], [-1.97, 6.34, 10.59], [-3.94, 5.12, 11.39], [-1.97, 6.21, 13.03], [-3.93, 5.01, 13.87], [-2.0, 3.82, 14.68], [-4.17, 5.09, 16.29], [-5.99, 3.87, 17.4], [-2.05, 6.24, 17.57], [-1.97, 1.59, 6.74], [-0.0, 0.38, 7.22], [-0.0, 2.79, 8.18], [-0.0, 0.42, 9.76], [-0.0, 2.77, 10.59], [-1.97, 1.55, 11.39], [-0.0, 2.64, 13.03], [-1.97, 1.46, 13.86], [-0.0, 0.2, 14.68], [-1.94, 1.48, 16.22], [-4.05, 7.45, 17.17], [-13.66, 6.09, 17.69], [-0.0, 5.16, 6.74], [-11.82, 7.52, 7.22], [-11.82, 9.93, 8.18], [-11.81, 7.56, 9.76], [-11.81, 9.91, 10.59], [-0.0, 5.12, 11.39], [-11.81, 9.78, 13.03], [-0.03, 5.0, 13.85], [-11.81, 7.35, 14.58], [-0.01, 4.96, 16.26], [-1.8, 3.88, 17.84], [-11.82, 9.65, 18.02], [-11.82, 5.16, 6.74], [-9.85, 3.95, 7.22], [-9.85, 6.36, 8.18], [-9.85, 3.99, 9.76], [-9.85, 6.34, 10.59], [-11.81, 5.12, 11.39], [-9.84, 6.21, 13.03], [-11.8, 4.96, 13.84], [-9.81, 3.73, 14.68], [-11.75, 4.83, 16.23], [-13.74, 3.75, 17.26], [-9.76, 6.04, 17.67], [-6.06, 1.58, 31.66], [-7.38, 7.69, 31.66], [-8.01, 2.74, 31.39], [-9.52, 4.7, 31.17], [-7.2, 5.4, 30.76], [-10.78, 9.75, 30.76], [-11.91, 5.19, 30.59], [-9.4, 7.14, 30.59], [-11.71, 7.54, 29.83], [-6.43, 7.83, 29.52], [-7.12, 3.13, 29.28], [-8.61, 9.12, 29.28], [-9.25, 4.36, 28.87], [-10.83, 6.39, 28.72], [-8.47, 6.91, 27.99], [-11.91, 4.24, 27.99], [-6.26, 5.07, 27.97], [-10.69, 8.76, 27.97], [-6.11, 7.42, 27.19], [-7.7, 2.34, 27.03], [-8.38, 4.73, 26.66], [-9.83, 3.59, 26.66], [-10.5, 5.98, 26.29], [-12.1, 8.03, 26.1], [-9.73, 8.53, 25.35], [-6.28, 4.07, 25.35], [-7.51, 6.69, 25.35], [-11.94, 3.25, 25.35], [-7.36, 1.92, 24.6], [-8.94, 3.97, 24.41], [-9.62, 6.35, 24.05], [-11.08, 5.22, 24.06], [-11.75, 7.61, 23.69], [-6.45, 7.87, 23.5], [-10.98, 3.04, 22.73], [-7.53, 5.7, 22.7], [-8.75, 8.33, 22.72], [-6.3, 3.08, 22.71], [-8.61, 3.58, 21.94], [-10.21, 5.6, 21.85], [-10.85, 8.0, 21.46], [-5.43, 5.01, 21.35], [-6.11, 7.41, 21.18], [-7.73, 2.4, 20.86], [-5.42, 2.77, 19.97], [-8.73, 7.39, 19.96], [-9.99, 2.82, 20.16], [-7.57, 4.73, 20.03], [-9.99, 5.3, 19.63], [-11.51, 7.23, 19.42], [-12.95, 3.37, 31.66], [-0.48, 5.91, 31.66], [-1.12, 0.95, 31.39], [-2.62, 2.91, 31.17], [-0.31, 3.61, 30.76], [-3.88, 7.97, 30.76], [-5.02, 3.41, 30.59], [-2.51, 5.36, 30.59], [-4.82, 5.75, 29.83], [-13.32, 9.62, 29.52], [-0.23, 1.35, 29.28], [-1.72, 7.33, 29.28], [-2.36, 2.57, 28.87], [-3.94, 4.61, 28.72], [-1.58, 5.12, 27.99], [-5.02, 2.45, 27.99], [-13.15, 6.85, 27.97], [-3.8, 6.98, 27.97], [-13.0, 9.2, 27.19], [-0.81, 0.55, 27.03], [-1.49, 2.94, 26.66], [-2.94, 1.81, 26.66], [-3.61, 4.19, 26.29], [-5.2, 6.25, 26.1], [-2.83, 6.75, 25.35], [-13.17, 5.86, 25.35], [-0.62, 4.9, 25.35], [-5.05, 1.46, 25.35], [-0.47, 0.13, 24.6], [-2.07, 2.17, 24.42], [-2.74, 4.55, 24.05], [-4.2, 3.42, 24.05], [-4.87, 5.8, 23.66], [-13.34, 9.65, 23.49], [-4.09, 1.21, 22.7], [-0.64, 3.92, 22.76], [-1.87, 6.51, 22.75], [-13.19, 4.87, 22.74], [-1.76, 1.72, 22.0], [-3.31, 3.76, 21.84], [-3.95, 6.15, 21.37], [-12.36, 6.84, 21.48], [-12.99, 9.24, 21.13], [-0.82, 0.59, 20.92], [-12.31, 4.59, 19.89], [-1.79, 5.53, 20.07], [-3.08, 0.96, 20.06], [-0.67, 2.9, 20.24], [-2.96, 3.36, 19.59], [-4.4, 5.26, 19.22]], "relaxed_positions_A": [[-9.85, 8.72, 6.74], [-7.88, 7.52, 7.22], [-7.88, 2.79, 8.18], [-7.88, 7.56, 9.76], [-7.88, 2.77, 10.59], [-9.84, 8.69, 11.39], [-7.88, 2.64, 13.03], [-9.81, 8.56, 13.87], [-7.86, 7.33, 14.68], [-9.75, 8.49, 16.35], [-11.76, 7.28, 16.91], [-7.88, 2.39, 18.37], [-7.88, 5.16, 6.74], [-5.91, 3.95, 7.22], [-5.91, 6.36, 8.18], [-5.91, 3.99, 9.76], [-5.91, 6.34, 10.59], [-7.88, 5.12, 11.39], [-5.91, 6.21, 13.03], [-7.89, 4.98, 13.87], [-5.91, 3.81, 14.61], [-7.81, 4.78, 16.31], [-9.75, 3.58, 17.34], [-6.02, 7.34, 18.59], [-5.91, 1.59, 6.74], [-3.94, 7.52, 7.22], [-3.94, 2.79, 8.18], [-3.94, 7.56, 9.76], [-3.94, 2.77, 10.59], [-5.91, 1.55, 11.39], [-3.94, 2.64, 13.03], [-5.92, 8.58, 13.84], [-3.95, 7.39, 14.68], [-5.97, 1.59, 16.24], [-7.8, 7.18, 17.1], [-3.9, 2.65, 17.73], [-3.94, 5.16, 6.74], [-1.97, 3.95, 7.22], [-1.97, 6.36, 8.18], [-1.97, 3.99, 9.76], [-1.97, 6.34, 10.59], [-3.94, 5.12, 11.39], [-1.97, 6.21, 13.03], [-3.93, 5.01, 13.87], [-1.99, 3.83, 14.69], [-4.11, 5.03, 16.29], [-5.97, 3.89, 17.41], [-2.04, 6.24, 17.58], [-1.97, 1.59, 6.74], [-0.0, 0.38, 7.22], [-0.0, 2.79, 8.18], [-0.0, 0.42, 9.76], [-0.0, 2.77, 10.59], [-1.97, 1.55, 11.39], [0.0, 2.64, 13.03], [-1.96, 1.46, 13.87], [-0.01, 0.2, 14.7], [-1.96, 1.49, 16.25], [-4.08, 7.38, 17.16], [-13.67, 6.09, 17.72], [-0.0, 5.16, 6.74], [-11.82, 7.52, 7.22], [-11.82, 9.93, 8.18], [-11.81, 7.56, 9.76], [-11.81, 9.91, 10.59], [0.0, 5.12, 11.39], [-11.81, 9.78, 13.03], [-0.02, 5.0, 13.86], [-11.8, 7.35, 14.6], [0.0, 4.95, 16.27], [-1.85, 3.85, 17.78], [-11.84, 9.64, 18.02], [-11.82, 5.16, 6.74], [-9.85, 3.95, 7.22], [-9.85, 6.36, 8.18], [-9.85, 3.99, 9.76], [-9.85, 6.34, 10.59], [-11.81, 5.12, 11.39], [-9.84, 6.21, 13.03], [-11.8, 4.95, 13.85], [-9.82, 3.72, 14.69], [-11.75, 4.81, 16.25], [-13.75, 3.75, 17.26], [-9.75, 5.96, 17.71], [-6.08, 1.61, 31.68], [-7.39, 7.72, 31.68], [-8.03, 2.76, 31.41], [-9.53, 4.72, 31.2], [-7.22, 5.42, 30.79], [-10.8, 9.78, 30.78], [-11.93, 5.22, 30.62], [-9.42, 7.17, 30.62], [-11.73, 7.56, 29.85], [-6.45, 7.86, 29.55], [-7.14, 3.16, 29.3], [-8.63, 9.14, 29.3], [-9.27, 4.38, 28.89], [-10.85, 6.42, 28.75], [-8.49, 6.93, 28.01], [-11.93, 4.26, 28.01], [-6.28, 5.09, 27.99], [-10.71, 8.79, 27.99], [-6.13, 7.44, 27.21], [-7.72, 2.36, 27.05], [-8.4, 4.75, 26.69], [-9.85, 3.62, 26.69], [-10.52, 6.0, 26.31], [-12.12, 8.06, 26.13], [-9.74, 8.56, 25.38], [-6.3, 4.1, 25.38], [-7.53, 6.71, 25.38], [-11.96, 3.27, 25.38], [-7.38, 1.94, 24.62], [-8.96, 3.99, 24.44], [-9.62, 6.37, 24.07], [-11.1, 5.24, 24.08], [-11.77, 7.63, 23.72], [-6.47, 7.88, 23.53], [-10.99, 3.04, 22.76], [-7.53, 5.71, 22.72], [-8.75, 8.34, 22.74], [-6.32, 3.09, 22.73], [-8.61, 3.58, 21.97], [-10.22, 5.62, 21.88], [-10.85, 8.01, 21.48], [-5.44, 5.01, 21.37], [-6.12, 7.43, 21.2], [-7.74, 2.39, 20.85], [-5.42, 2.77, 20.01], [-8.73, 7.37, 20.0], [-10.02, 2.82, 20.2], [-7.56, 4.75, 20.05], [-9.98, 5.27, 19.67], [-11.51, 7.22, 19.44], [-12.97, 3.39, 31.68], [-0.5, 5.93, 31.68], [-1.14, 0.98, 31.41], [-2.64, 2.94, 31.2], [-0.33, 3.64, 30.79], [-3.9, 7.99, 30.78], [-5.04, 3.43, 30.62], [-2.53, 5.38, 30.62], [-4.84, 5.78, 29.85], [-13.34, 9.64, 29.55], [-0.25, 1.38, 29.3], [-1.74, 7.36, 29.3], [-2.38, 2.6, 28.89], [-3.96, 4.63, 28.75], [-1.6, 5.15, 28.01], [-5.04, 2.48, 28.01], [-13.17, 6.88, 27.99], [-3.82, 7.0, 27.99], [-13.02, 9.23, 27.21], [-0.82, 0.58, 27.05], [-1.5, 2.97, 26.69], [-2.96, 1.84, 26.69], [-3.63, 4.22, 26.31], [-5.22, 6.28, 26.13], [-2.85, 6.77, 25.38], [-13.19, 5.88, 25.38], [-0.64, 4.93, 25.38], [-5.07, 1.49, 25.38], [-0.49, 0.15, 24.63], [-2.08, 2.18, 24.45], [-2.75, 4.57, 24.07], [-4.21, 3.43, 24.07], [-4.88, 5.81, 23.68], [-13.36, 9.67, 23.53], [-4.1, 1.22, 22.73], [-0.65, 3.93, 22.78], [-1.87, 6.53, 22.77], [-13.21, 4.88, 22.78], [-1.75, 1.73, 22.03], [-3.32, 3.78, 21.85], [-3.94, 6.15, 21.4], [-12.37, 6.83, 21.5], [-13.0, 9.27, 21.16], [-0.82, 0.59, 20.95], [-12.33, 4.58, 19.94], [-1.77, 5.53, 20.09], [-3.08, 0.97, 20.09], [-0.66, 2.91, 20.26], [-2.93, 3.34, 19.59], [-4.41, 5.26, 19.23]], "largest_force_eV_per_A": 0.059}, "notes_on_the_results": {"warnings": ["The joined cell has rearranged, moving an atom of Pt in Pt₂Si by 1.6 Å, and another search could end elsewhere."]}, "run_times": ["structure search with the learned potential PET-MAD and D3 (184 atoms): 488 s on 16 vCPUs (AMD EPYC).", "r²SCAN+rVV10 relaxation of a slab in our DFT code, 7 runs (84 to 184 atoms): 57 to 673 s each on 16 vCPUs (AMD EPYC, Intel Xeon).", "r²SCAN+rVV10 single point of a slab in our DFT code, 7 runs (84 to 184 atoms): 48 to 1,279 s each on 16 vCPUs (AMD EPYC, Intel Xeon)."]}